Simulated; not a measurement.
{"formula": "C2H3KN10O3", "space_group": "P2_1/c", "property": "electric field gradients and quadrupole couplings", "method": {"name": "r²SCAN+rVV10", "program": "dft", "known_error": "In our tests on 74 crystals, 83 quadrupole couplings of various elements lay typically 10% from the measured ones, and within 25% four times in five, though small ones can be far off."}, "notes": ["The gradients are for atoms at rest. Vzz is the tensor's principal value of largest size. A coupling is the size of eQVzz/h, for the isotope's tabulated quadrupole moment Q (Stone, IAEA, INDC(NDS)-0833, 2021). A site's number counts its element's sites in the structure's order.", "Our tests had no ²H, and no ¹⁴N in a molecule. Where water or a CH₃, NH₃ or NH₄ group turns, a measured coupling is an average, and can be far smaller.", "The remaining notes are on the crystal's structure and ground state.", "The gap in r²SCAN+rVV10 is typically 20 to 30% too narrow, by our tests."], "caution": "Some of these results are doubtful; see the notes after them.", "structure": {"cell": {"a": 6.187, "b": 18.073, "c": 7.691, "beta": 97.17}, "sites": [["K", "4e", 0.1898, 0.0024, 0.2016], ["C", "4e", 0.1032, 0.1769, 0.4214], ["C", "4e", 0.3558, 0.2347, 0.7939], ["O", "4e", 0.0933, 0.6076, 0.459], ["O", "4e", 0.2778, 0.0522, 0.8688], ["O", "4e", 0.4969, 0.6055, 0.7857], ["N", "4e", 0.0321, 0.7238, 0.0154], ["N", "4e", 0.0628, 0.1057, 0.456], ["N", "4e", 0.105, 0.6076, 0.9551], ["N", "4e", 0.1573, 0.6773, 0.94], ["N", "4e", 0.2615, 0.1731, 0.8465], ["N", "4e", 0.2741, 0.1972, 0.3309], ["N", "4e", 0.3536, 0.1087, 0.8075], ["N", "4e", 0.3995, 0.1436, 0.27], ["N", "4e", 0.4527, 0.6773, 0.3006], ["N", "4e", 0.4714, 0.7486, 0.7904], ["H", "4e", 0.0162, 0.6465, 0.5129], ["H", "4e", 0.2125, 0.6319, 0.4105], ["H", "4e", 0.2875, 0.6968, 0.8736]], "relaxed_in": "r²SCAN+rVV10", "starting_structure": "a measured one from the Crystallography Open Database"}, "values": {"sites": {"K": {"Vzz_1e21_V_per_m2": -1.95, "asymmetry": 0.89, "isotope": "39K", "quadrupole_coupling_size_MHz": 2.85, "highest_NQR_line_MHz": 1.6}, "C1": {"Vzz_1e21_V_per_m2": 1.02, "asymmetry": 0.8}, "C2": {"Vzz_1e21_V_per_m2": -1.66, "asymmetry": 0.1}, "O1": {"Vzz_1e21_V_per_m2": -14.0, "asymmetry": 0.87, "isotope": "17O", "quadrupole_coupling_size_MHz": 8.65, "highest_NQR_line_MHz": 2.34}, "O2": {"Vzz_1e21_V_per_m2": -21.2, "asymmetry": 0.99, "isotope": "17O", "quadrupole_coupling_size_MHz": 13.1, "highest_NQR_line_MHz": 3.48}, "O3": {"Vzz_1e21_V_per_m2": -20.8, "asymmetry": 0.99, "isotope": "17O", "quadrupole_coupling_size_MHz": 12.9, "highest_NQR_line_MHz": 3.42}, "N1": {"Vzz_1e21_V_per_m2": -8.37, "asymmetry": 0.63, "Vzz_axis": "at 36° to its shortest bond (to C)", "isotope": "14N", "quadrupole_coupling_size_MHz": 4.13, "highest_NQR_line_MHz": 3.76}, "N2": {"Vzz_1e21_V_per_m2": -8.79, "asymmetry": 0.44, "Vzz_axis": "at 62° to its shortest bond (to N)", "isotope": "14N", "quadrupole_coupling_size_MHz": 4.35, "highest_NQR_line_MHz": 3.73}, "N3": {"Vzz_1e21_V_per_m2": -9.35, "asymmetry": 0.45, "Vzz_axis": "at 50° to its shortest bond (to N)", "isotope": "14N", "quadrupole_coupling_size_MHz": 4.62, "highest_NQR_line_MHz": 3.98}, "N4": {"Vzz_1e21_V_per_m2": 6.25, "asymmetry": 0.28, "Vzz_axis": "at 88° to the line to its nearest atom, an H", "isotope": "14N", "quadrupole_coupling_size_MHz": 3.09, "highest_NQR_line_MHz": 2.53}, "N5": {"Vzz_1e21_V_per_m2": 10.1, "asymmetry": 0.22, "Vzz_axis": "at 43° to its shortest bond (to C)", "isotope": "14N", "quadrupole_coupling_size_MHz": 4.97, "highest_NQR_line_MHz": 4.0}, "N6": {"Vzz_1e21_V_per_m2": -7.52, "asymmetry": 0.26, "Vzz_axis": "at 89° to its shortest bond (to N)", "isotope": "14N", "quadrupole_coupling_size_MHz": 3.72, "highest_NQR_line_MHz": 3.03}, "N7": {"Vzz_1e21_V_per_m2": -0.77, "asymmetry": 0.99, "isotope": "14N", "quadrupole_coupling_size_MHz": 0.378, "highest_NQR_line_MHz": 0.377}, "N8": {"Vzz_1e21_V_per_m2": -8.7, "asymmetry": 0.93, "Vzz_axis": "at 43° to its shortest bond (to N)", "isotope": "14N", "quadrupole_coupling_size_MHz": 4.3, "highest_NQR_line_MHz": 4.22}, "N9": {"Vzz_1e21_V_per_m2": -9.21, "asymmetry": 0.37, "Vzz_axis": "at 54° to its shortest bond (to N)", "isotope": "14N", "quadrupole_coupling_size_MHz": 4.55, "highest_NQR_line_MHz": 3.83}, "N10": {"Vzz_1e21_V_per_m2": 7.28, "asymmetry": 0.9, "Vzz_axis": "at 27° to its shortest bond (to N)", "isotope": "14N", "quadrupole_coupling_size_MHz": 3.6, "highest_NQR_line_MHz": 3.51}, "H1": {"Vzz_1e21_V_per_m2": 3.96, "asymmetry": 0.09, "isotope": "2H", "quadrupole_coupling_size_MHz": 0.274, "highest_NQR_line_MHz": 0.212}, "H2": {"Vzz_1e21_V_per_m2": 3.8, "asymmetry": 0.12, "isotope": "2H", "quadrupole_coupling_size_MHz": 0.263, "highest_NQR_line_MHz": 0.205}, "H3": {"Vzz_1e21_V_per_m2": 1.75, "asymmetry": 0.21, "isotope": "2H", "quadrupole_coupling_size_MHz": 0.121, "highest_NQR_line_MHz": 0.097}}}, "ground_state": {"method": "r²SCAN+rVV10", "program": "dft", "energy_above_hull_meV_per_atom": 454, "magnetic_order": "none"}, "notes_on_the_results": {"notes": ["By Löwdin's projections, N3's p orbital along the axis of Vzz holds 1.48 electrons, and the two across it 1.05 each on average; N5's p orbital along the axis of Vzz holds 0.97 electrons, and the two across it 1.46 each on average; N9's p orbital along the axis of Vzz holds 1.47 electrons, and the two across it 1.05 each on average. These counts move charge from anions to cations, so they compare only between sites with like neighbours, and to about 0.03 electron. In our tests such counts followed large changes of a gradient, but not always those of about 10%.", "Where the asymmetry is near 1, Vzz's sign and axis say little."]}, "run_times": {"this_property": ["r²SCAN+rVV10 single point with electric field gradients (76 atoms, 42 k-points): 51 s on 16 vCPUs (AMD EPYC).", "r²SCAN+rVV10 single point (76 atoms, 42 k-points): 82 s on 16 vCPUs (AMD EPYC).", "Together these used 35 vCPU-minutes."]}}